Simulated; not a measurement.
{"formula": "PdPtGa", "space_group": "Pnma", "property": "optical response and colour of a metal", "method": {"name": "r²SCAN", "program": "dft", "known_error": "In our tests on 21 metals, its reflectance near 633 nm missed the measured one by 4 percentage points in the median, but by 19 to 28 in copper, TiN and AuAl₂, and in an earlier test by 38 in VN."}, "notes": ["The spectrum is that of independent particles, without local fields or spin–orbit coupling. The free electrons' damping isn't calculated, but taken as 0.1 eV. The transitions between bands are smeared by 0.1 eV, and their lifetimes, which would smooth peaks and dips, are left out.", "A reflectance is a flat surface's at normal incidence, and the colour is that of its mirror reflection in daylight. They and ε are means over polarisations. The film is free-standing and has that mean ε, and the sunlight is AM1.5G. The sphere is far smaller than the wavelength, and a value for a range is a mean over photon energy.", "The lowest plasmon is taken as the first energy at which ε₁ rises through zero with an ε₂ under 2, or under 5 if that zero is sharp. The strongest peak of energy loss can lie far higher. Over 8 eV ε₁ often grazes zero, so the plasmon can be many eV wide, and another zero could have counted. Its energy hasn't been tested against measurement."], "structure": {"cell": {"a": 5.481, "b": 4.083, "c": 7.887}, "sites": [["Pd", "4c", 0.1598, 0.25, 0.0686], ["Pt", "4c", 0.0397, 0.25, 0.71], ["Ga", "4c", 0.1948, 0.25, 0.3971]], "relaxed_in": "r²SCAN", "starting_structure": "a calculated one from the Open Quantum Materials Database"}, "values": {"unscreened_plasma_energy_of_free_electrons_eV": 4.63, "least_unscreened_plasma_energy_over_polarisations_eV": 3.16, "polarisation_of_plasmon_and_onset": "along c", "lowest_plasmon_eV": 18.54, "interband_onset_eV": null, "reflectance_percent": {"450 nm": 52, "550 nm": 59, "633 nm": 61, "650 nm": 61}, "permittivity_at_633_nm": {"ε1": -5.5, "ε2": 23}, "interband_ε2": {"0.5 eV": 37, "0.75 eV": 43, "1 eV": 35, "1.25 eV": 32, "1.5 eV": 30, "2 eV": 22, "3 eV": 12, "5 eV": 6.8}, "plasmonic_quality_−ε1/ε2_at_633_nm": 0.24, "colour_CIELAB": {"L*": 81, "a*": 0, "b*": 7, "C*": 7}, "sunlight_absorbed_by_an_opaque_piece_percent": 39, "daylight_through_a_10_nm_film_percent": 24, "width_of_hyperbolic_range_eV": 0.0, "absorption_of_a_small_sphere_in_water_um2_per_um3": {"400 to 700 nm": 18, "700 to 1350 nm": 4.5}, "mean_interband_ε2_from_800_to_2500_nm": 36}, "ground_state": {"method": "r²SCAN", "program": "dft", "energy_above_hull_meV_per_atom": 16, "magnetic_order": "none"}, "notes_on_the_results": {"notes": ["The free electrons' plasma energy is 4.63 eV (3.2 along a, 4.8 along b and 5.6 along c). The plasmon is given for light polarised along c, where the crystal conducts best. That polarisation's ε₁ first rises through zero at 4.00 eV, but with an ε₂ of 6.3 that is too damped to count as a plasmon. The lowest zero that is sharp, or has little loss, is the plasmon at 18.54 eV.", "Up to 8 eV, the mean ε₂ of the transitions between bands has a local peak of 50 at 0.7 eV. For light polarised along c, the ε₂ of the transitions between bands is already over 1 at 0.3 eV, the lowest energy that is looked at, so no onset is given. A clear window, in which it stays under 1 just above the plasmon, is looked for only where the plasmon lies under 5 eV.", "At 633 nm, depending on the polarisation, it reflects 59% along a, 60% along b and 65% along c, a contrast of 6 points.", "The absorption of a small sphere of it in water has no strong, clear peak between 0.5 and 5 eV, but rises to 50 μm² per μm³ by 5 eV. The sphere's plasmon needs ε₁ near −3.5 and a small ε₂.", "From 0.45 eV to 1.87 eV, ε₁ is negative for one polarisation and positive for another, and that is the widest of several such stretches. But to count as hyperbolic it has to be larger in size than ε₂ in both, and no such range is 0.05 eV wide. Within that stretch it comes nearest at 0.60 eV, where ε is 24 + 45i along a, −22 + 50i along b and −47 + 76i along c.", "The remaining notes are on the crystal's structure and ground state.", "The crystal lies 16 meV per atom above another structure of this formula, one from Alexandria in space group Pnma too but with its atoms arranged differently."]}, "run_times": {"this_property": ["r²SCAN single point with independent-particle optics (12 atoms, 336 k-points, 168-point k-mesh for the optics, 195 bands, k·p interpolation between the k-points): 5.2 min on 4 vCPUs (Intel Xeon)."]}}